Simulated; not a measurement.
{"formula": "Pd8Zn2As", "space_group": "Immm", "property": "Bader charges", "method": {"name": "r²SCAN, with Bader's analysis of the density", "program": "our DFT code", "known_error": "In our tests on over 100 crystals, our DFT code's and VASP's mean charges of an element differed by 0.01 e in the median, and by about 0.3 e at most, in perchlorates, where our DFT code's match a calculation with all the electrons."}, "notes": ["Sites are numbered by element in the order of the structure's list, and are given only where an element's atoms differ by 0.05 e or more.", "A Bader charge is not an oxidation state: in a salt it's usually smaller, and in an alloy it also counts how the atoms share the space.", "Our own script averages the atoms' charges, and gives any maximum of the density on a bond between two like atoms of a non-metal or metalloid to those atoms.", "Electrons between the atoms, as in an electride, count as an atom's unless the density has a maximum there."], "values": {"mean_charges_e": {"Pd": -0.17, "Zn": 0.54, "As": 0.27}, "charges_of_unlike_sites_e": {"Pd1": -0.11, "Pd2": -0.17, "Pd3": -0.19}, "mean_basin_volumes_Å3": {"Pd": 16.2, "Zn": 11.4, "As": 13.6}}, "structure": {"cell": {"a": 4.407, "b": 5.676, "c": 13.282}, "sites": [["Pd", "4g", 0, 0.258, 0], ["Pd", "4i", 0, 0, 0.1822], ["Pd", "8l", 0, 0.239, 0.3576], ["Zn", "4j", 0.5, 0, 0.3155], ["As", "2b", 0, 0.5, 0.5]], "relaxed_in": "r²SCAN", "starting_structure": "a calculated one from the Alexandria database"}, "ground_state": {"method": "r²SCAN", "program": "our DFT code", "energy_above_hull_meV_per_atom": 48, "magnetic_order": "none"}, "run_times": {"this_property": ["Our DFT code, r²SCAN single point with Bader charges (11 atoms, 540 k-points): 60 s on 4 vCPUs (Intel Xeon)."]}}